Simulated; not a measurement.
{"film": "amorphous SiBCN with 8% H", "gas": "Xe", "method": "Plane-wave PAW DFT in VASP 6.6.1, at Γ, in fixed periodic cells with one neutral molecule or atom of the gas. The learned potential PET-MAD-S 1.6, with D3, proposed the sites and paths, and chose the optimiser's steps. Any structure here was then relaxed on r²SCAN+rVV10's own forces, with a cutoff of 400 eV and VASP's standard PAW datasets for most non-metals. Those settings also gave the vibrations, and leave multiple bonds such as N₂'s about 1% too long. Energies are single points at those structures, with more accurate datasets and a cutoff of 600 eV, in r²SCAN+rVV10, rev-vdW-DF2, PBE0-D3(BJ) and r²SCAN. The last lacks long-range dispersion, and any of them may prefer another site or path than the first's. Spin is assumed to be absent. Energies have no zero-point or thermal term, unless they say so.", "cells": "The film is modelled by 5 periodic cells, with no surface, which were chosen from 12 for a low energy and a wide gap. Each was built from chosen groups, with no dangling bond, by Wooten, Winer and Weaire's bond switching on our own rough springs, at a chosen 2.3 g/cm³, so its chemistry is assumed, and a deposited film has more defects. The learned potential PET-MAD-S 1.6 then relaxed each, with or without a brief anneal, and kept whichever of 20 or more local disturbances lowered it, and r²SCAN+rVV10 relaxed it to zero stress. Relaxing them broke a few bonds in four of the five, so their gaps may be those of defects. This case tried 5 of them, with their atoms relaxed again in VASP.", "check_against_measurements": "This case has no verdict of its own. r²SCAN+rVV10's medians, with zero-point energy, were compared with measurements by marks that were set beforehand. For He, Ne, H₂, O₂, Ar and N₂ in plain, melt-quenched amorphous SiO₂ they're 0.07 eV from silica glass's heats of solution on average, and five bind too strongly. That passes the mark of 0.1 eV, but is 64% of their mean size, so it shows little more than that they're small. SiO₂ of ordinary density that was built by bond switching does the same.", "known_errors": "These are in r²SCAN+rVV10, with percentages of the values' mean size. A case's cells scatter by 0.12 eV (33%) on average, as a standard deviation, so a median of five is itself rough. In cells of 22 films, nearly all of light elements, eight k-points, relaxing at the final settings, or single points in a second code (our DFT code) each moved the value by at most 0.006 eV (under 2%) on average, as did eight copies of the cell with one molecule, in the learned potential. A harder search from another seed found a site more than 0.05 eV lower in 1 of 30 cells, by 0.38 eV (57% of that one).", "film_alone": {"atoms_in_a_cell": {"Si": 28, "B": 24, "N": 54, "C": 8, "H": 10}, "density_g_per_cm3": 2.39, "median_gap_at_Γ_eV": {"r²SCAN+rVV10": 2.67, "rev-vdW-DF2": 2.27, "PBE0-D3(BJ)": 4.09, "r²SCAN": 2.69}}, "definitions": "A cell's energy of solution is that of moving one molecule or atom from the vacuum to the lowest site found in that cell, and is negative where it binds. The gas has to stay whole, with no new covalent bond, though it may bind to a metal's ion, and H₂O, NH₃, HF and H₂ to any cation. The potential relaxed it from dozens of starts in each cell, and r²SCAN+rVV10 from the lowest few of those. A real film also has rare sites that cells so small lack, which could hold the first of a gas more tightly. The gas's vibrations are harmonic, with the film held. One whose force constant is negative or under 0.05 eV/Å² is listed as soft, and is raised to that wherever it's used. The film's strain energy is that of its atoms as they stand, with the gas taken away, minus the relaxed film's. Two of the film's atoms count as bonded up to 0.33 Å beyond their covalent radii's sum, but not a metal to a metal, Si or Ge, nor two cations that only share an edge. A bond is listed as broken or made only if their distance also changes by more than 0.5 Å.", "cells_with_a_value": 5, "median_energy_of_solution_eV": {"r²SCAN+rVV10": -0.23, "rev-vdW-DF2": -0.19, "PBE0-D3(BJ)": -0.34, "r²SCAN": 0.22}, "methods_with_dispersion_agree": {"on_the_sign": true, "spread_eV": 0.15, "as_a_percent_of_r²SCAN+rVV10's": 65}, "r²SCAN+rVV10's_median_with_the_gas's_zero-point_energy_eV": -0.22, "by_cell": {"cell 1": {"energy_above_the_free_gas_eV": {"r²SCAN+rVV10": -0.18, "rev-vdW-DF2": -0.15, "PBE0-D3(BJ)": -0.3, "r²SCAN": 0.29}, "r²SCAN+rVV10": {"zero-point_energy_above_the_free_gas's_eV": 0.01, "gas's_wavenumbers_per_cm": [50, 70, 90], "nearest_contacts_Å": "Xe···N 3.22, Xe···H 3.22, Xe···N 3.32, Xe···N 3.36, Xe···B 3.42, Xe···B 3.42", "gas's_Bader_charge": 0.02, "from_its_centre_to_the_untouched_film's_nearest_atom_Å": 3.05, "film's_largest_move_Å": "B 0.77", "film's_strain_energy_eV": 0.07, "film's_bonds_changed": {"made": {"B–N": 1}}, "film's_atoms_within_4_Å_of_that_centre": "N 2.02 2.46 0.51; H -0.06 -1.48 2.87; N 0.90 -1.14 2.98; N -2.50 0.04 -2.24; B 1.95 1.02 -2.62; B -1.85 -1.23 -2.61; N -3.24 -1.31 0.05; N 2.09 -2.17 -1.81; H 0.40 -3.10 1.66; B 1.92 -1.90 2.29; N 3.05 0.84 -1.72; Si -3.51 0.12 -0.90; N 1.41 -3.08 1.50; N -3.38 1.54 0.14; Si -0.31 2.91 -2.39; B -2.75 -2.55 -0.57; B 2.21 2.39 1.96; N 1.37 2.36 -2.66; N -2.18 -2.52 -1.88; N -0.83 -1.27 -3.59; N -2.04 2.85 -1.77; Si 3.26 2.11 -0.64; C 1.43 1.95 3.14"}}, "cell 2": {"energy_above_the_free_gas_eV": {"r²SCAN+rVV10": -0.23, "rev-vdW-DF2": -0.19, "PBE0-D3(BJ)": -0.34, "r²SCAN": 0.22}, "r²SCAN+rVV10": {"zero-point_energy_above_the_free_gas's_eV": 0.01, "gas's_wavenumbers_per_cm": [40, 60, 90], "nearest_contacts_Å": "Xe···H 3.03, Xe···N 3.31, Xe···N 3.41, Xe···Si 3.46, Xe···N 3.50, Xe···N 3.51", "gas's_Bader_charge": 0.02, "from_its_centre_to_the_untouched_film's_nearest_atom_Å": 3.0, "film's_largest_move_Å": "H 0.11", "film's_strain_energy_eV": 0.03, "film's_bonds_changed": "none", "film's_atoms_within_4_Å_of_that_centre": "H -0.04 -2.88 -0.93; N -0.44 0.05 -3.28; N 0.88 -0.29 3.28; Si 0.35 -3.10 1.49; N 2.29 0.30 -2.63; N -1.63 0.65 3.04; Si -0.69 -0.82 3.34; N -0.10 -3.54 -0.16; N 1.42 2.98 -1.37; N -0.90 -2.37 2.55; N -1.76 2.98 -1.02; N 2.00 -2.41 1.94; B -0.73 1.40 -3.39; N -3.08 -0.73 -2.08; Si 2.35 -0.95 2.82; H 3.66 0.10 1.15; N -1.12 3.27 1.77; Si 1.86 2.03 -2.75; N 3.36 0.33 2.10; Si -0.27 3.66 -1.54"}}, "cell 3": {"energy_above_the_free_gas_eV": {"r²SCAN+rVV10": -0.55, "rev-vdW-DF2": -0.54, "PBE0-D3(BJ)": -0.6, "r²SCAN": -0.12}, "r²SCAN+rVV10": {"zero-point_energy_above_the_free_gas's_eV": 0.01, "gas's_wavenumbers_per_cm": [20, 40, 40], "nearest_contacts_Å": "Xe···H 3.10, Xe···H 3.35, Xe···H 3.37, Xe···H 3.57, Xe···H 3.64, Xe···H 3.65", "gas's_Bader_charge": 0.01, "from_its_centre_to_the_untouched_film's_nearest_atom_Å": 3.09, "film's_largest_move_Å": "N 0.02", "film's_strain_energy_eV": 0.0, "film's_bonds_changed": "none", "film's_atoms_within_4_Å_of_that_centre": "H -0.46 2.11 -2.22; H -2.45 -2.27 0.30; H -0.34 3.35 0.15; H 0.42 0.77 3.46; H 1.08 -3.42 -0.61; H 0.08 -0.26 -3.64; N -2.16 -2.86 1.08; N -2.66 2.37 1.28; N 2.82 -2.45 0.79; B 3.31 -1.84 -0.44; N 3.37 0.06 1.81; H 2.06 -3.11 0.89; N -1.10 2.89 -2.32; B -2.05 -2.26 2.40; N 2.52 1.67 -2.45; N 2.97 -1.89 -1.86; N -2.68 -1.05 2.77"}}, "cell 4": {"energy_above_the_free_gas_eV": {"r²SCAN+rVV10": 0.28, "rev-vdW-DF2": 0.38, "PBE0-D3(BJ)": 0.08, "r²SCAN": 0.77}, "r²SCAN+rVV10": {"zero-point_energy_above_the_free_gas's_eV": 0.02, "gas's_wavenumbers_per_cm": [50, 90, 120], "nearest_contacts_Å": "Xe···H 2.74, Xe···H 2.77, Xe···H 3.02, Xe···H 3.05, Xe···N 3.07, Xe···N 3.20", "gas's_Bader_charge": 0.04, "from_its_centre_to_the_untouched_film's_nearest_atom_Å": 2.68, "film's_largest_move_Å": "H 2.33", "film's_strain_energy_eV": 0.11, "film's_bonds_changed": {"broken": {"Si–N": 1, "Si–C": 1, "B–C": 1, "N–H": 1}, "made": {"Si–C": 1, "N–H": 1}}, "film's_atoms_within_4_Å_of_that_centre": "H -1.96 -1.83 -0.52; H 0.63 1.77 2.03; H 2.59 1.54 0.18; H 1.07 -0.02 2.86; N 0.38 0.90 -2.91; N -0.38 2.83 -1.46; N 0.77 -2.98 1.03; Si 0.52 -2.13 2.46; N -1.18 -1.94 2.41; B 0.57 2.26 -2.37; N 1.63 -0.92 2.80; B -1.93 2.52 1.13; N 0.43 1.51 3.00; N -1.83 -2.85 -0.56; Si -0.14 -3.42 -0.38; B -1.00 0.48 -3.29; N -2.37 1.62 2.14; N -2.24 0.98 -2.62; H -1.19 -2.36 -2.47; N -0.78 3.39 1.28; N 1.02 -3.14 -1.70; N 3.54 1.20 0.07; Si 0.25 3.80 -0.13; B 0.81 -2.31 -2.91; Si -1.23 1.36 3.34; N -2.77 2.69 -0.02; B -2.21 -1.18 2.96"}}, "cell 5": {"energy_above_the_free_gas_eV": {"r²SCAN+rVV10": -0.53, "rev-vdW-DF2": -0.53, "PBE0-D3(BJ)": -0.59, "r²SCAN": -0.18}, "r²SCAN+rVV10": {"zero-point_energy_above_the_free_gas's_eV": 0.0, "gas's_wavenumbers_per_cm": [10, 30, 40], "nearest_contacts_Å": "Xe···H 2.95, Xe···H 3.31, Xe···B 3.59, Xe···H 3.64, Xe···H 3.83, Xe···N 3.86", "gas's_Bader_charge": 0.02, "from_its_centre_to_the_untouched_film's_nearest_atom_Å": 2.94, "film's_largest_move_Å": "H 1.49", "film's_strain_energy_eV": -0.03, "film's_bonds_changed": "none", "film's_atoms_within_4_Å_of_that_centre": "H 1.00 2.72 0.55; H 1.72 1.88 -2.11; B 0.20 -3.56 -0.42; H -1.94 1.51 2.68; H 3.37 1.71 0.65; N -2.84 1.42 2.20; N -1.18 -3.58 -0.85; N 1.38 3.65 0.47; N 1.17 0.24 -3.75; B 0.03 -0.65 -3.89; N 0.51 -3.80 1.02"}}}, "notes_on_the_results": {"doubts": ["At cell 1's lowest site, the film has settled 0.04 eV below its first form, even with the gas taken out, so that energy counts from the settled film.", "At cell 4's lowest site, the film has settled 0.03 eV below its first form, even with the gas taken out, so that energy counts from the settled film."]}, "run_times": ["r²SCAN+rVV10 relaxation and vibrations of the free gas, in VASP (1 atoms): 48 s on 16 vCPUs (AMD EPYC).", "single points in r²SCAN+rVV10, then rev-vdW-DF2, then r²SCAN, then PBE0-D3(BJ), in VASP, 18 runs (1 to 125 atoms): 169 to 1,530 s each on 16 vCPUs (AMD EPYC, Intel Xeon).", "r²SCAN+rVV10 relaxation of the film alone, in VASP, 11 runs (124 atoms): 172 to 772 s each on 16 vCPUs (AMD EPYC, Intel Xeon).", "the search for sites and paths with the learned potential PET-MAD-S 1.6, 5 runs (125 atoms): 1,570 to 3,439 s each on 16 vCPUs (AMD EPYC, Intel Xeon).", "r²SCAN+rVV10 relaxation of the gas at a site, in VASP, 10 runs (125 atoms): 150 to 926 s each on 16 vCPUs (AMD EPYC, Intel Xeon).", "r²SCAN+rVV10 search for the saddle at a top, in VASP, 18 runs (125 atoms): 268 to 6,891 s each on 16 vCPUs (AMD EPYC, Intel Xeon).", "r²SCAN+rVV10 relaxations from both sides of the highest top, in VASP, 5 runs (125 atoms): 1,174 to 3,387 s each on 16 vCPUs (AMD EPYC, Intel Xeon).", "single points in r²SCAN+rVV10, in VASP, 10 runs (124 atoms): 214 to 400 s each on 16 vCPUs (AMD EPYC, Intel Xeon).", "r²SCAN+rVV10 vibrations of the gas in the held film, in VASP, 10 runs (125 atoms): 301 to 595 s each on 16 vCPUs (AMD EPYC, Intel Xeon)."]}